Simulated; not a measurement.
{"formula": "Na2CuAsS4", "space_group": "I-4", "property": "orbital make-up of the electronic states", "method": {"name": "r²SCAN, with Löwdin's projections of the states", "program": "our DFT code", "known_error": "In our tests on 61 crystals, our DFT code and VASP agreed within 0.05 eV on a centre and 1 point on a share nine times in ten, but another choice of orbitals often changes a share by 10 to 60% of itself, and typically moves a centre by 0.1 eV, or by 0.3 for an early metal's d and 0.7 for a metal's p."}, "notes": ["Our DFT code projects the states on free atoms' orbitals, made orthogonal by Löwdin's method, and our own script averages over energy, so counts and shares are approximate.", "A shell's centre is the mean energy of the middle 80% of its filled states, over all its element's atoms, and its marks are the means around their 10% and 90% points. Its count includes its share of the bonds, so a formally empty shell has one too.", "Energies are from the valence-band top, and states are counted down to −12 eV, or −17 for As 4s, As 4p and S 3p. A shell may have gaps between its marks, so its centre is a mean and needn't be a level. Weight in a distant band can pull a mark far out, and the centre too.", "The shares of the highest filled and the lowest empty state are means over any states that are degenerate with them. Those within 0.3 eV can differ, since a flatter band nearby can outweigh that state.", "The rest of the states lies in shells that aren't named, such as most elements' outer s, or in no orbital, as between the atoms. At the lowest empty state it is so large that the named shells are a poor description. Most metals' empty p shells aren't projected on, so their neighbours' counts and shares take in part of that weight.", "The remaining notes are on the crystal's structure and ground state.", "r²SCAN puts Cu's and Ag's filled d levels too high, so such a compound's gap is typically 0.6 to 1.1 eV too narrow, and can close."], "values": {"filled_shells": {"Cu 3d": {"electrons_per_atom": 9.7, "centre_eV": -1.65, "lower_mark_eV": -3.3, "upper_mark_eV": -0.4}, "As 4s": {"electrons_per_atom": 1.4, "centre_eV": -13.29, "lower_mark_eV": -15.9, "upper_mark_eV": -7.9}, "As 4p": {"electrons_per_atom": 2.7, "centre_eV": null, "lower_mark_eV": null, "upper_mark_eV": -3.5}, "S 3p": {"electrons_per_atom": 4.8, "centre_eV": -3.05, "lower_mark_eV": -6.0, "upper_mark_eV": -0.8}}, "shares_within_0.3_eV_of_the_valence_band_top_percent": {"S 3p": 46, "Cu 3d": 46, "As 4p": 2, "As 4s": 1, "the rest": 6}, "shares_within_0.3_eV_of_the_conduction_band_bottom_percent": {"S 3p": 61, "As 4s": 23, "Cu 3d": 5, "As 4p": 1, "the rest": 10}, "shares_of_the_highest_filled_state_percent": {"S 3p": 50, "Cu 3d": 43, "the rest": 6}, "shares_of_the_lowest_empty_state_percent": {"S 3p": 42, "As 4s": 17, "the rest": 41}}, "structure": {"cell": {"a": 6.449, "c": 8.512}, "sites": [["Na", "2a", 0, 0, 0], ["Na", "2c", 0, 0.5, 0.25], ["Cu", "2b", 0, 0, 0.5], ["As", "2d", 0, 0.5, 0.75], ["S", "8g", 0.1729, 0.271, 0.6103]], "relaxed_in": "r²SCAN", "starting_structure": "a calculated one from the Alexandria database"}, "ground_state": {"method": "r²SCAN", "program": "our DFT code", "energy_above_hull_meV_per_atom": 28, "magnetic_order": "none"}, "notes_on_the_results": {"notes": ["Part of As 4p lies far down, among the s bands, which pull its lower mark down to −13.3 eV, and can pull its centre too, which comes out at −7.30 eV, so neither is given as a value."]}, "run_times": {"this_property": ["Our DFT code, r²SCAN single point with density of states (8 atoms, 6×6×6 k-mesh, 12×12×12 k-mesh for the density of states): 26 s on 16 vCPUs (Intel Xeon)."]}}